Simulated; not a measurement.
{"material": "amorphous As₂₀Ge₁₄Se₆₆", "nominal_atomic_percent": {"As": 20.0, "Ge": 14.0, "Se": 66.0}, "how_its_cells_were_made": "A learned potential (a NEP) cooled 6 melts of about 100 atoms (starting temperature 1200 K) at 0.7 K/ps, under 0.3 GPa, and another, PET-MAD, annealed them. VASP, in r²SCAN+rVV10 without spin, then relaxed each glass's atoms and volume at 0 K. The melts were cooled under a load, which was chosen to bring six trial glasses near their measured densities. So fast a quench leaves more disorder than a real glass has, and the composition may really crystallise or unmix.", "cell": "Number 5 of 6. One cell's values scatter about the glass's.", "atoms_in_the_cell": {"As": 20, "Ge": 14, "Se": 66}, "structure": {"method": "A learned potential's quench, last relaxed in r²SCAN+rVV10 by our DFT code.", "cubic_cell_side_angstrom": 14.542, "positions_angstrom": {"As": [[10.05, 4.69, 0.24], [6.42, 6.22, 6.31], [7.73, 9.62, 5.49], [0.65, 8.53, 3.84], [7.61, 12.93, 12.21], [11.08, 10.04, 6.62], [1.93, 2.18, 3.75], [11.76, 5.22, 6.72], [6.58, 8.59, 11.46], [5.19, 14.03, 8.76], [3.62, 8.23, 9.33], [3.73, 1.26, 7.67], [0.57, 9.05, 7.52], [4.33, 12.49, 3.13], [7.32, 2.73, 13.42], [9.88, 9.53, 2.63], [13.56, 2.85, 5.16], [0.69, 8.72, 0.12], [0.96, 13.67, 2.45], [3.97, 13.07, 0.72]], "Ge": [[8.84, 3.18, 7.28], [6.86, 0.82, 5.39], [11.31, 12.72, 13.51], [0.87, 6.71, 11.65], [6.62, 1.08, 1.83], [3.69, 7.75, 13.2], [1.58, 14.53, 10.47], [3.78, 6.84, 4.56], [12.84, 10.89, 1.93], [12.87, 4.48, 12.86], [13.03, 1.13, 11.59], [11.95, 1.41, 7.84], [4.84, 1.84, 10.94], [9.29, 10.29, 11.85]], "Se": [[0.88, 11.42, 7.19], [8.62, 8.26, 0.98], [8.94, 8.01, 11.32], [12.85, 0.63, 5.8], [5.87, 14.37, 14.5], [11.39, 11.83, 4.99], [9.6, 1.07, 8.02], [7.77, 10.91, 13.59], [2.05, 6.45, 9.59], [4.07, 5.67, 6.62], [8.48, 14.29, 2.38], [14.21, 2.32, 2.89], [10.29, 6.44, 8.18], [8.8, 6.07, 1.78], [9.44, 8.17, 4.59], [7.44, 11.31, 3.76], [1.6, 0.26, 8.1], [5.22, 1.19, 3.71], [6.61, 2.86, 6.58], [12.11, 8.65, 2.21], [5.81, 7.0, 9.62], [5.22, 3.52, 12.54], [2.13, 11.54, 2.74], [1.83, 14.44, 4.55], [6.96, 3.32, 1.2], [2.4, 0.33, 0.89], [11.09, 12.38, 1.33], [12.06, 10.95, 8.63], [12.77, 3.6, 8.24], [2.57, 5.65, 2.9], [6.09, 7.1, 4.07], [3.55, 9.37, 11.42], [14.45, 11.04, 0.21], [13.58, 11.73, 4.07], [8.93, 4.74, 9.08], [2.8, 8.98, 4.88], [0.64, 6.15, 4.15], [6.8, 0.9, 9.96], [13.33, 13.95, 13.24], [3.74, 14.35, 11.51], [12.72, 14.46, 9.54], [6.63, 8.32, 7.64], [14.54, 3.74, 14.19], [9.06, 0.63, 4.48], [13.63, 8.48, 5.7], [1.31, 3.16, 5.88], [5.68, 10.6, 2.38], [0.79, 12.28, 10.87], [2.15, 11.38, 9.17], [0.74, 1.83, 11.75], [3.09, 9.27, 0.37], [3.72, 3.05, 9.26], [8.44, 11.8, 10.22], [11.52, 6.25, 13.78], [9.56, 14.21, 12.95], [10.14, 4.0, 5.48], [11.38, 2.76, 12.0], [13.2, 8.97, 9.07], [6.29, 13.46, 6.69], [8.97, 11.23, 6.8], [11.54, 10.61, 12.43], [13.61, 5.49, 10.83], [2.15, 5.86, 13.44], [0.14, 8.86, 12.34], [5.99, 7.13, 13.26], [8.59, 4.68, 12.85]]}}, "density": {"method": "The volume that VASP's r²SCAN+rVV10 gave after the learned potential's quench.", "known_error": "It was about 4% under the measured density in 32 chalcogenide glasses and films.", "g_per_cm3": 4.17}, "thermal_conductivity": {"method": "Calculated by the harmonic theory of Allen and Feldman, in r²SCAN+rVV10 without spin, by our plane-wave PAW DFT code. That relaxed the cell's atoms again at its volume, to 0.003 eV/Å, and found its force constants by perturbation theory, at 300 eV and Γ. They were interpolated to 4×4×4 wavevectors, with the long-ranged forces of the Born charges. A mode's diffusivity sums its couplings to the others by the heat flux, and we gave that sum's delta function a Gaussian's standard deviation of 0.4 meV, which is four spacings of the lower half of the modes. The modes have Bose–Einstein statistics, and the structure is frozen at every temperature. Anharmonicity, the long free paths of sound waves, any electrons' heat and a film's interfaces are left out.", "known_error": "It usually reads low, and it failed its check on changes. For about 35 chalcogenide glasses and films at room temperature, it gave a median of about 0.75 of the measured value, and 0.6 to 1.15 for eight in ten. Most bulk selenides read about 0.7, as did Ge₂Sb₂Te₅, the best-measured film, while one laboratory's films and two Te-rich glasses mostly read high. It followed the changes among bulk Ge–Ga–Se glasses, but among like tellurides it did worse than assuming none. Other temperatures are unchecked, and many such glasses soften or crystallise below 600 K.", "at_300_k_w_per_m_k": 0.129, "along_x_y_and_z_at_300_k_w_per_m_k": [0.157, 0.108, 0.123], "by_temperature_w_per_m_k": {"100 K": 0.115, "150 K": 0.123, "200 K": 0.126, "250 K": 0.128, "300 K": 0.129, "400 K": 0.13, "500 K": 0.131, "600 K": 0.131}}, "dielectric_response": {"method": "Perturbation theory in r²SCAN+rVV10 by our DFT code, on one shifted k-point, with the ions' part from the harmonic modes at Γ. One soft mode can dominate that part in a cell.", "known_error": "These weren't checked against measurements, and defect levels in a quenched cell's gap can inflate them. In 99 chalcogenide cells the electronic constant was a median 6% above that of a method in VASP, and the static one 9%.", "electronic_dielectric_constant": 6.83, "static_dielectric_constant": 10.9, "mean_born_charges_e": {"As": 1.67, "Ge": 2.37, "Se": -1.01}}, "run_times": ["r²SCAN+rVV10 relaxation, perturbation theory with a field and Allen–Feldman sums in our DFT code (100 atoms): 1,095 s on 16 vCPUs (AMD EPYC)."]}